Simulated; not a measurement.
{"formula": "Nb2VS6", "space_group": "C2/m", "property": "magnetic moments under pressure", "method": {"name": "r²SCAN+rVV10, from cells of slightly less and more volume with the shape and atoms relaxed, at 0 K", "program": "dft", "known_error": "In our tests of r²SCAN on three strongly magnetic metals, the net moment's fall with pressure was within 12% of the measured one in two of them, but three times too small in YFe₂, and in 29 crystals whose d ln m/d ln V was 1 or more, another meta-GGA found no magnetic order in half, and typically differed by a factor of two in the rest."}, "notes": ["Its molecules, chains or layers are only weakly bound to one another, so the modulus, and any slope per GPa, is rough.", "The remaining notes are on the crystal's structure and ground state.", "Without a U, r²SCAN+rVV10 can turn an insulating sulfide or selenide with moments into a metal, as r²SCAN did GaV₄S₈ in our tests, though most such metals had no gap in HSE06 either.", "r²SCAN+rVV10 can give a metal moments that are too large, or that the real one lacks, and can choose the wrong order."], "caution": "The crystal's structure or ground state is in some doubt; see the notes after the results.", "values": {"log_moment_slope_with_log_volume": 1.22, "hydrostatic_bulk_modulus_GPa": 30.6}, "structure": {"cell": {"a": 15.569, "b": 3.387, "c": 7.136, "beta": 107.96}, "sites": [["Nb", "4i", 0.348, 0, 0.6816], ["V", "2a", 0, 0, 0], ["S", "4i", 0.1629, 0, 0.0793], ["S", "4i", 0.1706, 0, 0.5792], ["S", "4i", 0.505, 0, 0.7571]], "relaxed_in": "r²SCAN+rVV10", "starting_structure": "a calculated one from the Alexandria database"}, "ground_state": {"method": "r²SCAN+rVV10", "program": "dft", "energy_above_hull_meV_per_atom": 52, "magnetic_order": "antiferromagnetic"}, "notes_on_the_results": {"notes": ["With 2% less and more volume (steps of 0.02 in ln V), and the shape and atoms relaxed, in the same magnetic order, the pressure changes by +0.69 and −0.54 GPa, which is a bulk modulus of 30.6 GPa. Each 1% of volume changes a by 0.50%, b by 0.20% and c by 0.42%, and the angles too.", "The integral of the spin density's size, which is 0.28 μB per atom, changes by −2.42% when squeezed and by +2.47% when stretched, so d ln m/d ln V is 1.22.", "The remaining notes are on the crystal's structure and ground state.", "In its magnetic order, a distortion shifts atoms by up to 0.02 Å, which is averaged out in the structure that is given."]}, "run_times": {"this_property": ["r²SCAN+rVV10 relaxation in a fixed cell, 11 runs (18 atoms, 294 k-points, spin-polarised): from 2.7 min (6 steps) to 12 min (5 steps) on 16 vCPUs, summing to 64 min."]}}